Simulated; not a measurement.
{"formula": "ScPS4", "space_group": "P2_1/c", "property": "orbital make-up of the electronic states", "method": {"name": "r²SCAN+rVV10, with Löwdin's projections of the states", "program": "our DFT code", "known_error": "In our tests on 61 crystals, our DFT code and VASP agreed within 0.05 eV on a centre and 1 point on a share nine times in ten, but another choice of orbitals often changes a share by 10 to 60% of itself, and typically moves a centre by 0.1 eV, or by 0.3 for an early metal's d and 0.7 for a metal's p."}, "notes": ["Our DFT code projects the states on free atoms' orbitals, made orthogonal by Löwdin's method, and our own script averages over energy, so counts and shares are approximate.", "A shell's centre is the mean energy of the middle 80% of its filled states, over all its element's atoms, and its marks are the means around their 10% and 90% points. Its count includes its share of the bonds, so a formally empty shell has one too.", "Energies are from the valence-band top, and states are counted down to −17 eV. A shell may have gaps between its marks, so its centre is a mean and needn't be a level. Weight in a distant band can pull a mark far out, and the centre too.", "The shares of the highest filled and the lowest empty state are means over any states that are degenerate with them. Those within 0.3 eV can differ, since a flatter band nearby can outweigh that state.", "The rest of the states lies in shells that aren't named, such as most elements' outer s, or in no orbital, as between the atoms. Most metals' empty p shells aren't projected on, so their neighbours' counts and shares take in part of that weight.", "The d shell of Sc is wide enough to take in part of the neighbours' states, so its weight in the filled states can be too high.", "The remaining notes are on the crystal's structure and ground state.", "The gap in r²SCAN+rVV10 is typically 20 to 30% too narrow, by our tests."], "values": {"filled_shells": {"Sc 3d": {"electrons_per_atom": 1.6, "centre_eV": null, "lower_mark_eV": null, "upper_mark_eV": -0.7}, "P 3p": {"electrons_per_atom": 2.8, "centre_eV": null, "lower_mark_eV": null, "upper_mark_eV": -4.1}, "S 3p": {"electrons_per_atom": 4.6, "centre_eV": -2.45, "lower_mark_eV": -5.8, "upper_mark_eV": -0.6}}, "shares_within_0.3_eV_of_the_valence_band_top_percent": {"S 3p": 93, "Sc 3d": 4, "the rest": 2}, "shares_within_0.3_eV_of_the_conduction_band_bottom_percent": {"Sc 3d": 63, "S 3p": 18, "P 3p": 1, "the rest": 18}, "shares_of_the_highest_filled_state_percent": {"S 3p": 95, "Sc 3d": 3, "the rest": 2}, "shares_of_the_lowest_empty_state_percent": {"Sc 3d": 53, "S 3p": 22, "the rest": 25}}, "structure": {"cell": {"a": 7.952, "b": 6.361, "c": 12.188, "beta": 121.79}, "sites": [["Sc", "4e", 0.0598, 0.1735, 0.1663], ["P", "4e", 0.1939, 0.2275, 0.4645], ["S", "4e", 0.0953, 0.7259, 0.5876], ["S", "4e", 0.2281, 0.5442, 0.8862], ["S", "4e", 0.2504, 0.0518, 0.8658], ["S", "4e", 0.3673, 0.2425, 0.657]], "relaxed_in": "r²SCAN+rVV10", "starting_structure": "a calculated one from the Open Quantum Materials Database"}, "ground_state": {"method": "r²SCAN+rVV10", "program": "our DFT code", "energy_above_hull_meV_per_atom": 0, "magnetic_order": "none"}, "notes_on_the_results": {"notes": ["Part of Sc 3d lies far down, among the s bands, which pull its lower mark down to −9.2 eV, and can pull its centre too, which comes out at −2.46 eV, so neither is given as a value.", "Part of P 3p lies far down, among the s bands, which pull its lower mark down to −13.0 eV, and can pull its centre too, which comes out at −7.80 eV, so neither is given as a value."]}, "run_times": {"this_property": ["Our DFT code, r²SCAN+rVV10 single point with density of states (24 atoms, 48 k-points, 378-point k-mesh for the density of states): 50 s on 16 vCPUs (AMD EPYC)."]}}